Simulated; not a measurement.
{"formula": "Ba2PtSe", "space_group": "R-3m", "property": "spin–orbit splittings at the band edges", "method": {"name": "r²SCAN with spin–orbit coupling", "program": "dft", "known_error": "In our tests on 11 semiconductors with no atom heavier than tellurium, r²SCAN's split-off energies were typically 5% under the measured ones (in Carrier and Wei, arXiv:cond-mat/0403409), while its gaps are usually too narrow, and its spin splittings have had only one test against measurement (Sakano et al., arXiv:1205.3005)."}, "notes": ["The bands, and so the gap, were made self-consistent with spin–orbit coupling, with no atom moved.", "The crystal has an inversion, which with time reversal keeps every level twofold, so no band's spins are split.", "Coordinates of k are in the reciprocal axes of the conventional cell.", "The remaining notes are on the crystal's structure and ground state.", "The gap in r²SCAN+rVV10 is typically 20 to 30% too narrow, by our tests.", "With spin–orbit coupling a gap in r²SCAN+rVV10 is usually too narrow, so it needn't be nearer the real one than the gap without."], "caution": "Some of these results are doubtful; see the notes after them.", "structure": {"cell": {"a": 4.576, "c": 22.528}, "sites": [["Ba", "6c", 0, 0, 0.2526], ["Pt", "3a", 0, 0, 0], ["Se", "3b", 0, 0, 0.5]], "relaxed_in": "r²SCAN+rVV10", "starting_structure": "a calculated one from the Alexandria database"}, "values": {"r²SCAN_gap_without_the_coupling_eV": 1.82, "r²SCAN_gap_with_the_coupling_eV": 1.61, "valence_top_at": "zone-boundary point k = (0, 0, 1.5)", "conduction_bottom_at": "zone-boundary point k = (0.5, 0, 0.5)", "valence_spin_splitting_meV": 0, "valence_spin_splitting_coefficient_α_eV_Å": 0, "conduction_spin_splitting_meV": 0, "conduction_spin_splitting_coefficient_α_eV_Å": 0}, "ground_state": {"method": "r²SCAN+rVV10", "program": "dft", "energy_above_hull_meV_per_atom": 98, "magnetic_order": "none"}, "notes_on_the_results": {"notes": ["Without the coupling, the valence edge at the zone-boundary point k = (0, 0, 1.5) has three levels within 161 meV. With it, the second pair of levels there lies 82 meV lower than the first, and the third 545 meV lower. The closest fit to one threefold level has a split-off energy of 489 meV. That doesn't count as a value, since without the coupling another level lies 757 meV lower, and the coupling here may be strong enough to mingle the two.", "Without the coupling, the conduction edge isn't a threefold level that lies clear of the other bands, so it gets no split-off energy."]}, "run_times": {"this_property": ["r²SCAN single point, 2 runs (4 atoms): 4 s (64 k-points) and 7 s (256 k-points) on 4 vCPUs (AMD EPYC).", "r²SCAN single point with band energies, 2 runs (4 atoms, 64 k-points): 5 s (bands at 8 k-points) and 6 s (bands at 50 k-points) on 4 vCPUs (AMD EPYC).", "r²SCAN+SOC single point with band energies (4 atoms, 64 k-points, with a search for the band edges over many further k-points): 8 s on 16 vCPUs (AMD EPYC).", "Together these used 3.6 vCPU-minutes."]}}